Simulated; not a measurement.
{"formula": "NaCa3MgFeSi4O14", "space_group": "P1", "property": "relaxed structure and formation energy", "method": {"name": "r²SCAN+U (U = 2.5 eV on Fe)", "program": "dft", "known_error": "On oxides and halides with a U in our tests, it missed measured formation enthalpies by 0.03 eV per atom and volumes by 1% on average. Its competing phases and elements may have used any of our builds. Put on one zero, their energies agreed within 0.13 meV per atom in nine of ten, but about one magnetic run in fifty ended in another state."}, "notes": ["The hull is built from a list of measured and predicted phases of these elements, in the same method. Most of those were relaxed by a learned potential and then loosely by DFT, which in a few left the potential's cell as it was.", "The energies of the metals with a U, and of O₂, F₂ and Cl₂, each have a shift that is fitted to measured formation enthalpies.", "A label such as Ca1 counts that element's sites, in the structure's order.", "In our tests on oxides, the gap in r²SCAN with a U missed measured ones by 0.5 eV on average, and was about as often too wide as too narrow.", "r²SCAN+U can choose the wrong magnetic order, or give one to a crystal that really has none."], "caution": "Some of these results are doubtful; see the notes after them.", "structure": {"cell": {"a": 5.038, "b": 7.773, "c": 7.861, "alpha": 89.63, "beta": 87.92, "gamma": 89.58}, "sites": [["Na", "1a", 0.0029, -0.0083, -0.0006], ["Ca", "1a", 0.0026, 0.3395, 0.3197], ["Ca", "1a", 0.9762, 0.8305, 0.4919], ["Ca", "1a", 1.0115, 0.5249, 0.8525], ["Mg", "1a", 0.4945, 0.6722, 0.1684], ["Fe", "1a", 0.5057, 0.1903, 0.6686], ["Si", "1a", 0.4236, 0.5406, 0.5206], ["Si", "1a", 0.4494, 0.8153, 0.803], ["Si", "1a", 0.5515, 0.0387, 0.3097], ["Si", "1a", 0.5678, 0.3221, 0.0306], ["O", "1a", 0.2362, 0.0476, 0.333], ["O", "1a", 0.2529, 0.3415, 0.0369], ["O", "1a", 0.264, 0.5894, 0.3518], ["O", "1a", 0.2747, 0.3674, 0.5987], ["O", "1a", 0.3012, 0.7459, 0.9749], ["O", "1a", 0.3219, 1.004, 0.7611], ["O", "1a", 0.3155, 0.6917, 0.6551], ["O", "1a", 0.6718, 0.1646, 0.1547], ["O", "1a", 0.7054, 0.2843, 0.8419], ["O", "1a", 0.6868, 0.8542, 0.2715], ["O", "1a", 0.707, 0.1114, 0.4774], ["O", "1a", 0.73, 0.4874, 0.0969], ["O", "1a", 0.7383, 0.5281, 0.5051], ["O", "1a", 0.7663, 0.801, 0.787]], "relaxed_in": "r²SCAN+U (U = 2.5 eV on Fe)", "before_relaxation": {"source": "a calculated one from the Materials Project", "space_group": "P1", "cell": {"a": 5.084, "b": 7.888, "c": 7.934, "alpha": 89.56, "beta": 89.23, "gamma": 89.3}, "sites": [["Na", "1a", 0, 0, 0], ["Ca", "1a", 0.0097, 0.3427, 0.3192], ["Ca", "1a", 0.988, 0.8409, 0.4985], ["Ca", "1a", 0.9928, 0.5267, 0.8468], ["Mg", "1a", 0.4966, 0.6779, 0.1668], ["Fe", "1a", 0.5003, 0.1785, 0.6673], ["Si", "1a", 0.4321, 0.5343, 0.5216], ["Si", "1a", 0.4365, 0.8112, 0.8008], ["Si", "1a", 0.5571, 0.0399, 0.3124], ["Si", "1a", 0.5595, 0.3223, 0.0303], ["O", "1a", 0.2421, 0.0476, 0.3332], ["O", "1a", 0.2439, 0.3401, 0.0322], ["O", "1a", 0.2787, 0.5875, 0.3494], ["O", "1a", 0.2844, 0.3575, 0.5854], ["O", "1a", 0.2915, 0.7535, 0.9749], ["O", "1a", 0.298, 0.9925, 0.7402], ["O", "1a", 0.3073, 0.6753, 0.6607], ["O", "1a", 0.6718, 0.1734, 0.1641], ["O", "1a", 0.6946, 0.2712, 0.8459], ["O", "1a", 0.6948, 0.8576, 0.2711], ["O", "1a", 0.7165, 0.1054, 0.4835], ["O", "1a", 0.7213, 0.4907, 0.0879], ["O", "1a", 0.7484, 0.527, 0.5175], ["O", "1a", 0.7539, 0.8031, 0.7886]]}}, "values": {"formation_energy_eV_per_atom": -3.052, "energy_above_hull_meV_per_atom": 31, "band_gap_eV": 3.3, "gap_is_direct": false, "least_direct_gap_eV": 3.45, "density_g_per_cm3": 3.02, "volume_Å3_per_atom": 12.82, "magnetic_order": "ferromagnetic", "kind_of_order_is_decided_in_this_method": false, "net_moment_μB_per_formula_unit": 5.0, "dimensions_of_bonding": 3, "is_polar": true, "nearest_neighbours_Å": {"Si–O": 1.59, "Fe–O": 1.85, "Mg–O": 1.92, "Ca–O": 2.31, "Na–O": 2.43}, "neighbours": {"Na": "8 O at 2.43 to 3.03 Å and 1 Si at 3.01 Å", "Ca1": "8 O at 2.37 to 2.64 Å", "Ca2 and Ca3": "8 O (7 at 2.31 to 2.66 and 1 at 3.10 to 3.11 Å) and 1 Si at 3.04 to 3.06 Å [more O from 3.69 Å]", "Mg": "4 O (2 at 1.92 and 2 at 1.93 Å) [MgO₄ tetrahedron, angles 103 to 113°]", "Fe": "4 O (1 at 1.85, 1 at 1.88 and 2 at 1.89 Å) [FeO₄ tetrahedron, angles 106 to 115°]", "Si1, Si2, Si3 and Si4": "4 O at 1.59 to 1.68 Å [SiO₄ tetrahedron, angles 102 to 118°]", "O1 and O2": "1 Si at 1.59 Å, 2 Ca at 2.39 to 2.55 Å and 1 Na at 2.95 to 3.03 Å", "O3 and O12": "1 Si at 1.62 to 1.63 Å, 1 Mg at 1.93 Å and 2 Ca at 2.36 to 2.59 Å", "O4 and O11": "1 Si at 1.65 to 1.66 Å, 1 Fe at 1.89 Å (Si–O–Fe 115 to 119°) and 2 Ca at 2.57 to 2.66 Å", "O5": "1 Si at 1.61 Å, 1 Mg at 1.92 Å, 1 Na at 2.43 Å and 1 Ca at 2.48 Å", "O6": "1 Si at 1.63 Å, 1 Fe at 1.85 Å (Si–O–Fe 126°), 1 Na at 2.43 Å and 1 Ca at 3.11 Å", "O7": "2 Si at 1.66 and 1.68 Å (136° apart) and 2 Ca at 2.42 and 2.50 Å", "O8": "2 Si at 1.65 and 1.66 Å (139° apart), 1 Na at 2.43 Å and 1 Ca at 2.55 Å", "O9": "1 Si at 1.64 Å, 1 Fe at 1.88 Å (Si–O–Fe 121°), 1 Ca at 2.44 Å and 1 Na at 3.00 Å", "O10": "1 Si at 1.61 Å, 1 Mg at 1.92 Å, 1 Ca at 2.31 Å and 1 Na at 2.83 Å", "O13": "1 Si at 1.59 Å and 3 Ca (1 at 2.43, 1 at 2.65 and 1 at 3.10 Å)", "O14": "1 Si at 1.60 Å, 2 Ca at 2.52 and 2.53 Å and 1 Na at 2.57 Å"}, "shortest_distances_of_other_pairs_Å": {"Mg–Si": 2.95, "Fe–Si": 2.99, "Si–Si": 3.1, "Ca–Ca": 3.69, "Na–Ca": 3.71, "Ca–Mg": 3.71, "Na–Mg": 3.76, "Ca–Fe": 3.83, "Na–Fe": 3.88}, "lowest_mixture_of_other_formulas": [{"formula": "Ca3Fe2Si3O12", "space_group": "Ia-3d", "share_of_atoms": 0.417, "formation_energy_eV_per_atom": -2.969, "structure_is_from": "the Materials Project"}, {"formula": "CaMgSi2O6", "space_group": "C2/c", "share_of_atoms": 0.278, "formation_energy_eV_per_atom": -3.283, "structure_is_from": "the Materials Project"}, {"formula": "Na2Ca3Si3O10", "space_group": "C2/c", "share_of_atoms": 0.125, "formation_energy_eV_per_atom": -3.15, "structure_is_from": "the Materials Project"}, {"formula": "CaMgSiO4", "space_group": "Pnma", "share_of_atoms": 0.097, "formation_energy_eV_per_atom": -3.302, "structure_is_from": "the Materials Project"}, {"formula": "Na2SiO3", "space_group": "Cmc2_1", "share_of_atoms": 0.083, "formation_energy_eV_per_atom": -2.629, "structure_is_from": "the Materials Project"}], "energy_above_that_mixture_meV_per_atom": 31}, "notes_on_the_results": {"notes": ["DFT reaches this structure both by itself and after a learned potential has taken the relaxation's first steps. No distortion of lower symmetry was looked for, except any that an order of spins or orbitals brings, so the crystal may be unstable against one.", "Another state ties with parallel spins, which are shown by convention.", "The lowest orders that were compared lie within 1 meV per magnetic atom of each other, so in this method the crystal would order only below about 10 K, if at all, unless other pairs of spins couple more strongly.", "Through its 8 O, Na shares a face with 1 Ca, edges with 4 Ca and 3 Si, and corners with 2 Mg, 2 Fe and 3 Si. Through its 8 O, Ca1 shares a face with 1 Na, edges with 4 Ca and 3 Si, and corners with 2 Mg, 2 Fe and 3 Si. Through their 8 O, Ca2 and Ca3 each share a face with 1 Ca, edges with 2 Na, 2 Ca and 3 Si, and corners with 2 Mg, 2 Fe and 3 Si. Through its 4 O, Mg shares corners with 2 Na, 6 Ca and 4 Si. Through its 4 O, Fe shares corners with 2 Na, 6 Ca and 4 Si. Through its 4 O, Si1 shares edges with 3 Ca, and corners with 3 Ca, 1 Mg, 1 Fe and 1 Si (Si–O–Si 136°). Through their 4 O, Si2 to Si4 each share edges with 1 Na and 2 Ca, and corners with 1 Na, 2 Ca, 1 Mg, 1 Fe and 1 Si (Si–O–Si 136 to 139°).", "The formation energy is relative to bcc Na, fcc Ca, hcp Mg, Fe's fitted energy, diamond Si and O₂'s fitted energy.", "No other structure of this formula was found to lie lower.", "The magnetic order is undecided, since the lowest states are too close to rank with confidence.", "The gap depends on the order: in r²SCAN+U and on the same k-points, another state, with opposed spins and no net moment, has a gap that is 0.07 eV wider.", "Occupations of the d shells' natural orbitals, out of 1 for each spin, with U = 2.5 eV on Fe: Fe, majority 1.00 × 2, 0.99 × 3 and minority 0.22, 0.19, 0.18, 0.13, 0.09.", "The band gap runs from the top of the valence bands at the zone-boundary point k = (0.5, 0, 0) in the majority spin to the bottom of the conduction bands at the zone-boundary point k = (0.5, 0, 0) in the other. The least direct gap within one spin lies at a point near k = (0.5, −0.32, 0.22). Here k is in the reciprocal axes of the conventional cell."]}, "run_times": {"relaxation_and_ground_state": ["The learned potential PET-OMat, first guess at the structure, which DFT may not use (24 atoms): 34 s on 4 vCPUs (AMD EPYC).", "r²SCAN+U single point, 7 runs: from 35 s (24 atoms, 32 k-points, light settings) to 97 s (24 atoms, 128 k-points, spin-polarised) on 4 vCPUs, summing to 7.4 min.", "r²SCAN+U single point, 12 runs (spin-polarised): from 12 s (48 atoms, 16 k-points, light settings) to 65 s (48 atoms, 4×4×4 k-mesh) on 16 vCPUs, summing to 6.3 min.", "r²SCAN+U relaxation, 2 runs (24 atoms, spin-polarised, 6 steps): 39 s (24 k-points) and 3.5 min (32 k-points) on 4 vCPUs.", "r²SCAN+U single point with band energies, 2 runs (24 atoms, 128 k-points, spin-polarised): 69 s (bands at 76 k-points) and 97 s (bands at 125 k-points) on 16 vCPUs.", "Together these used 3.2 vCPU-hours."]}}